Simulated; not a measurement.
{"formula": "CuC2N3", "space_group": "Cmcm", "property": "surface energy and band edges", "of": {"face": "(0 1 0)", "termination": "N, with 2 C at 0.58 Å beneath it as cut"}, "method": {"name": "r²SCAN+rVV10 on a slab, with HSE06 for the band edges that are marked so", "program": "dft", "known_error": "In our tests on ten faces, ionisation energies were on average 0.4 eV off in HSE06 and 0.8 in r²SCAN, and up to 1.1 and 1.7 too low (MgO), and seven faces' affinities 0.3 and 0.4 eV off on average, and up to 0.9 and 1.2; the surface energy is untested."}, "notes": ["The band edges are the crystal's own, and leave out the face's states in the gap.", "Layers, chains or molecules can stay where the learned potential left them, with forces under the limit, so the outer atoms' moves are unsure.", "The cut isn't flat, but goes round some atoms.", "The cut breaks no bond between nearest neighbours.", "The slab is bare and stoichiometric. A learned potential (PET-OMat) chose its cut and starting positions, from which r²SCAN+rVV10 relaxed it, with its middle held. A reconstruction may have been missed.", "The remaining notes are on the crystal's structure and ground state.", "The gap in r²SCAN+rVV10 is typically 20 to 30% too narrow, by our tests."], "values": {"surface_energy_J_per_m2": 0.21, "ionisation_energy_eV": 5.99, "electron_affinity_eV": 3.71, "ionisation_energy_hse06_eV": 6.77, "electron_affinity_hse06_eV": 3.37, "gap_at_face_eV": 2.1, "filled_surface_states_above_valence_top_eV": 0.19, "tensile_surface_stress_averaged_over_directions_N_per_m": 0.0, "outer_atoms_move_out_from_slab_middle_A": {"N": 0.02}}, "structure": {"cell": {"a": 3.37, "b": 5.791, "c": 15.611}, "sites": [["Cu", "4a", 0, 0, 0], ["C", "8f", 0, 0.1842, 0.1767], ["N", "4c", 0, 0.2846, 0.25], ["N", "8f", 0, 0.1197, 0.1059]], "relaxed_in": "r²SCAN+rVV10", "starting_structure": "a calculated one from the Materials Cloud three-dimensional crystals database, as copied in the data set Massive Atomic Diversity", "slab": {"atoms": 72, "thickness_A": 17.4, "surface_cell": {"a": 3.37, "b": 15.61, "gamma": 90.0}}}, "ground_state": {"method": "r²SCAN+rVV10", "program": "dft", "energy_above_hull_meV_per_atom": 346, "magnetic_order": "none"}, "run_times": {"this_property": ["The learned potential PET-OMat, first guess at the structure, which DFT may not use (12 atoms): 10 s on 4 vCPUs (AMD EPYC).", "The learned potential PET-OMat, screening and relaxations of candidate slabs, 3 runs (at most 128 atoms): from 95 s (1 face) to 9.2 min (13 faces) on 16 vCPUs (AMD EPYC), summing to 13 min.", "r²SCAN+rVV10 relaxation in a fixed cell, 6 runs (cell with vacuum): from 23 s (48 atoms, 10 k-points, 5 steps) to 46 s (72 atoms, 10 k-points, 4 steps) on 16 vCPUs (AMD EPYC), summing to 3.4 min.", "r²SCAN+rVV10 single point, 7 runs (cell with vacuum): from 12 s (84 atoms, 3 k-points) to 39 s (120 atoms, 8 k-points) on 16 vCPUs (AMD EPYC), summing to 2.8 min.", "r²SCAN+rVV10 single point, 5 runs: from 10 s (12 atoms, 108 k-points) to 23 s (48 atoms, 4 k-points, cell with vacuum) on 4 vCPUs (AMD EPYC), summing to 77 s.", "r²SCAN+rVV10 single point with band energies, 3 runs (cell with vacuum): from 47 s (72 atoms, 12 k-points, bands at 23 k-points) to 91 s (120 atoms, 8 k-points, bands at 18 k-points) on 16 vCPUs (AMD EPYC), summing to 3.3 min.", "r²SCAN+rVV10 single point with band energies (12 atoms, 60 k-points, bands at 1 k-point): 8 s on 4 vCPUs (AMD EPYC).", "HSE06 single point with band energies (12 atoms, 60 k-points, bands at 2 k-points): 9 s on 16 vCPUs (AMD EPYC).", "HSE06 single point, 3 runs (cell with vacuum): from 4.1 min (48 atoms, 4 k-points) to 21 min (84 atoms, 3 k-points) on 16 vCPUs (AMD EPYC), summing to 30 min.", "Together these used 14 vCPU-hours.", "These runs were for 3 cuts of its faces together."]}}